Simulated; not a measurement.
{"formula": "Ti2TaMn3", "space_group": "P4/mmm", "property": "relaxed structure and formation energy", "method": {"name": "r²SCAN", "program": "dft", "known_error": "On magnetic metals in our tests, it missed measured formation enthalpies by 0.08 eV per atom and volumes by 2% on average. Its competing phases and elements may have used any of our builds. Put on one zero, their energies agreed within 0.13 meV per atom in nine of ten, but about one magnetic run in fifty ended in another state."}, "notes": ["A learned potential took the relaxation's first steps, and DFT finished it. No distortion of lower symmetry was looked for, except any that an order of spins or orbitals brings, so the crystal may be unstable against one.", "The values with spin–orbit coupling rest on a further run, with no atom moved and the spins started along c. All the others leave it out.", "The hull is built from a list of measured and predicted phases of these elements, in the same method. Most of those were relaxed by a learned potential and then loosely by DFT, which in a few left the potential's cell as it was.", "In our tests the cohesive energies of 22 transition metals missed by 0.4 eV per atom on average, and a compound carries its elements' errors in proportion.", "The states at the Fermi level are averaged over about 0.1 eV.", "A label such as Mn1 counts that element's sites, in the structure's order.", "The formation energy is relative to ω-Ti (lower in r²SCAN than its usual form), bcc Ta and antiferromagnetic δ-Mn (lower in r²SCAN than its usual form).", "Our list of phases has no other structure of this formula, so none was compared.", "r²SCAN can give a metal moments that are too large, or that the real one lacks, and can choose the wrong order."], "values": {"formation_energy_eV_per_atom": -0.123, "energy_above_hull_meV_per_atom": 5, "cohesive_energy_eV_per_atom": 4.62, "band_gap_eV": 0.0, "states_at_fermi_level_per_eV_per_atom": 0.6, "unenhanced_sommerfeld_coefficient_mJ_per_K2_per_mol_of_atoms": 1.42, "density_g_per_cm3": 8.78, "volume_Å3_per_atom": 13.92, "magnetic_order": "ferrimagnetic", "kind_of_order_is_decided_in_this_method": true, "net_moment_μB_per_formula_unit": 1.86, "formation_energy_with_spin_orbit_eV_per_atom": -0.127, "band_gap_with_spin_orbit_eV": 0.0, "states_at_fermi_level_with_spin_orbit_per_eV_per_atom": 0.61, "dimensions_of_bonding": 3, "is_polar": false, "nearest_neighbours_Å": {"Ti–Mn": 2.57, "Ta–Mn": 2.63}, "neighbours": {"Ti": "8 Mn (4 at 2.57 and 4 at 2.67 Å), 1 Ta at 2.95 Å and 5 Ti (4 at 3.03 and 1 at 3.20 Å)", "Ta": "8 Mn at 2.63 Å, 2 Ti at 2.95 Å and 4 Ta at 3.03 Å", "Mn1": "8 Ti at 2.67 Å and 6 Mn at 3.03 Å", "Mn2": "4 Ti at 2.57 Å, 4 Ta at 2.63 Å and 6 Mn (5 at 3.03 and 1 at 3.05 Å)"}, "lowest_mixture_of_other_formulas": [{"formula": "TiMn", "space_group": "Pm-3m", "share_of_atoms": 0.6, "formation_energy_eV_per_atom": -0.124, "structure_is_by_analogy": true}, {"formula": "TiTa5Mn6", "space_group": "Cmmm", "share_of_atoms": 0.4, "formation_energy_eV_per_atom": -0.135, "structure_is_from": "Alexandria"}], "energy_above_that_mixture_meV_per_atom": 5}, "structure": {"cell": {"a": 3.029, "c": 9.105}, "sites": [["Ti", "2g", 0, 0, 0.3242], ["Ta", "1a", 0, 0, 0], ["Mn", "1d", 0.5, 0.5, 0.5], ["Mn", "2h", 0.5, 0.5, 0.1674]], "relaxed_in": "r²SCAN", "before_relaxation": {"source": "a calculated one from the Alexandria database", "space_group": "P4/mmm", "cell": {"a": 3.016, "c": 9.004}, "sites": [["Ti", "2g", 0, 0, 0.3357], ["Ta", "1a", 0, 0, 0], ["Mn", "1d", 0.5, 0.5, 0.5], ["Mn", "2h", 0.5, 0.5, 0.1695]]}}, "notes_on_the_results": {"notes": ["The relaxed crystal is itself among the listed phases, one from Alexandria."]}, "run_times": {"relaxation_and_ground_state": ["The learned potential PET-OMat, first guess at the structure, which DFT may not use (6 atoms): 11 s on 4 vCPUs (AMD EPYC).", "r²SCAN single point, 6 runs (spin-polarised): from 20 s (12 atoms, 200 k-points, light settings) to 29 s (6 atoms, 384 k-points, light settings) on 4 vCPUs (AMD EPYC), summing to 2.4 min.", "r²SCAN relaxation, 2 runs (6 atoms, 432 k-points): 15 s (7 steps) and 29 s (spin-polarised, 8 steps) on 4 vCPUs (AMD EPYC).", "r²SCAN relaxation, 4 runs: from 7 s (6 atoms, 1,152 k-points, 4 steps) to 58 s (24 atoms, 256 k-points, spin-polarised, 4 steps) on 16 vCPUs (AMD EPYC), summing to 1.8 min.", "r²SCAN single point, 22 runs: from 6 s (6 atoms, 384 k-points, light settings) to 40 s (12 atoms, 192 k-points, spin-polarised, light settings) on 4 vCPUs (AMD EPYC), summing to 6.9 min.", "r²SCAN single point, 4 runs (spin-polarised): from 18 s (24 atoms, 128 k-points, light settings) to 40 s (24 atoms, 256 k-points) on 16 vCPUs (AMD EPYC), summing to 1.7 min.", "r²SCAN single point with band energies (6 atoms, 1,024 k-points, bands at 234 k-points, spin-polarised): 13 s on 16 vCPUs (AMD EPYC).", "r²SCAN single point with density of states (6 atoms, 200 k-points, 1,600-point k-mesh for the density of states, spin-polarised): 20 s on 4 vCPUs (AMD EPYC).", "r²SCAN+SOC single point with density of states (6 atoms, 200 k-points, 1,600-point k-mesh for the density of states): 20 s on 16 vCPUs (AMD EPYC).", "Together these used 1.8 vCPU-hours."]}}